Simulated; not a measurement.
{"formula": "K2TiPoS2", "space_group": "Cmcm", "property": "spin–orbit splittings at the band edges", "method": {"name": "r²SCAN with spin–orbit coupling", "program": "dft", "known_error": "In our tests on 11 semiconductors with no atom heavier than tellurium, r²SCAN's split-off energies were typically 5% under the measured ones (in Carrier and Wei, arXiv:cond-mat/0403409), while its gaps are usually too narrow, and its spin splittings have had only one test against measurement (Sakano et al., arXiv:1205.3005)."}, "notes": ["The bands, and so the gap, were made self-consistent with spin–orbit coupling, with no atom moved.", "The crystal has an inversion, which with time reversal keeps every level twofold, so no band's spins are split.", "Coordinates of k are in the reciprocal axes of the conventional cell.", "The remaining notes are on the crystal's structure and ground state.", "Nearly all the compounds of Po from which the hull is built are copies of like elements' compounds, so a missing competing phase is likelier than usual.", "The ground state's two gaps alone don't show whether spin–orbit coupling has inverted the bands.", "Without spin–orbit coupling, the gap in r²SCAN+rVV10 of a compound of Pb, Bi or Po can be far wider than the real one, as it is in PbTe and Bi₂Te₃.", "With spin–orbit coupling a gap in r²SCAN+rVV10 is usually too narrow, unless the bands are inverted, so it needn't be nearer the real one than the gap without."], "caution": "Some of these results are doubtful; see the notes after them.", "structure": {"cell": {"a": 11.448, "b": 9.256, "c": 6.521}, "sites": [["K", "8g", 0.1726, 0.1927, 0.25], ["Ti", "4c", 0, 0.5676, 0.25], ["Po", "4c", 0, 0.8561, 0.25], ["S", "8e", 0.3578, 0, 0]], "relaxed_in": "r²SCAN+rVV10", "starting_structure": "a guess, made by putting other elements into another crystal's structure, with its cell estimated from like compounds, by learned potentials and a fit to DFT's volumes"}, "values": {"r²SCAN_gap_without_the_coupling_eV": 0.65, "r²SCAN_gap_with_the_coupling_eV": 0.51, "valence_top_at": "zone-boundary point k = (1, 0, 0)", "conduction_bottom_at": "Γ", "valence_spin_splitting_meV": 0, "valence_spin_splitting_coefficient_α_eV_Å": 0, "conduction_spin_splitting_meV": 0, "conduction_spin_splitting_coefficient_α_eV_Å": 0}, "ground_state": {"method": "r²SCAN+rVV10", "program": "dft", "energy_above_hull_meV_per_atom": 0, "magnetic_order": "none"}, "notes_on_the_results": {"notes": ["In so narrow a gap the coupling may have inverted the bands, which this calculation doesn't check.", "Without the coupling, neither edge is a threefold level that lies clear of the other bands, so no split-off energy is given."]}, "run_times": {"this_property": ["r²SCAN single point, 2 runs (12 atoms): 15 s (36 k-points) and 27 s (120 k-points) on 4 vCPUs (Intel Xeon).", "r²SCAN single point with band energies (12 atoms, 72 k-points, bands at 86 k-points): 15 s on 16 vCPUs (Intel Xeon).", "r²SCAN single point with band energies (12 atoms, 72 k-points, bands at 8 k-points): 21 s on 4 vCPUs (Intel Xeon).", "r²SCAN+SOC single point with band energies (12 atoms, 48 k-points, with a search for the band edges over many further k-points): 2.0 min on 16 vCPUs (AMD EPYC).", "Together these used 40 vCPU-minutes."]}}